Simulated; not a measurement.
{"formula": "RbCuScTe3", "space_group": "Cmcm", "property": "relaxed structure and formation energy", "method": {"name": "r²SCAN+rVV10", "program": "dft"}, "notes": ["A learned potential took the relaxation's first steps, and DFT finished it. No distortion of lower symmetry was looked for, except any that an order of spins or orbitals brings, so the crystal may be unstable against one.", "The values with spin–orbit coupling rest on a further run, with no atom moved. All the others leave it out.", "The hull is built from a list of measured and predicted phases of these elements, in the same method. Most of those were relaxed by a learned potential and then loosely by DFT, which in a few left the potential's cell as it was.", "In our tests the cohesive energies of 22 transition metals missed by 0.4 eV per atom on average, and a compound carries its elements' errors in proportion.", "The states at the Fermi level are averaged over about 0.1 eV.", "A label such as Te1 counts that element's sites, in the structure's order.", "The formation energy is relative to bcc Rb, fcc Cu, hcp Sc (ferromagnetic in r²SCAN+rVV10, unlike the real metal; the moments lower that metal by about 40 meV per Sc atom) and trigonal Te.", "Our list of phases has no other structure of this formula, so none was compared."], "structure": {"cell": {"a": 4.032, "b": 16.617, "c": 10.845}, "sites": [["Rb", "4c", 0, 0.2517, 0.25], ["Cu", "4c", 0, 0.5327, 0.25], ["Sc", "4a", 0, 0, 0], ["Te", "4c", 0, 0.9338, 0.25], ["Te", "8f", 0, 0.3789, 0.5554]], "relaxed_in": "r²SCAN+rVV10", "before_relaxation": {"source": "a calculated one, made by putting other elements into a structure from the Materials Project or the Crystallography Open Database and relaxing it with the learned potential PET-OMat", "space_group": "Cmcm", "cell": {"a": 4.05, "b": 17.243, "c": 10.85}, "sites": [["Rb", "4c", 0, 0.2504, 0.25], ["Cu", "4c", 0, 0.5281, 0.25], ["Sc", "4a", 0, 0, 0], ["Te", "4c", 0, 0.9312, 0.25], ["Te", "8f", 0, 0.3833, 0.5575]]}}, "values": {"formation_energy_eV_per_atom": -1.0, "energy_above_hull_meV_per_atom": 9, "cohesive_energy_eV_per_atom": 3.78, "band_gap_eV": 0.0, "states_at_fermi_level_per_eV_per_atom": 0.4, "unenhanced_sommerfeld_coefficient_mJ_per_K2_per_mol_of_atoms": 0.94, "density_g_per_cm3": 5.27, "volume_Å3_per_atom": 30.28, "magnetic_order": "none", "formation_energy_with_spin_orbit_eV_per_atom": -1.0, "band_gap_with_spin_orbit_eV": 0.0, "states_at_fermi_level_with_spin_orbit_per_eV_per_atom": 0.36, "dimensions_of_bonding": 3, "is_polar": false, "nearest_neighbours_Å": {"Cu–Te": 2.57, "Sc–Te": 2.91, "Rb–Te": 3.64}, "neighbours": {"Rb": "8 Te (6 at 3.64 and 2 at 3.93 Å)", "Cu": "4 Te (2 at 2.57 and 2 at 2.60 Å) and 4 Sc at 3.42 Å [CuTe₄ tetrahedron, angles 102 to 111°]", "Sc": "6 Te (4 at 2.91 and 2 at 2.93 Å) and 4 Cu at 3.42 Å [ScTe₆ octahedron, angles 86 to 94°]", "Te1": "2 Cu at 2.60 Å (102° apart), 2 Sc at 2.93 Å and 2 Rb at 3.64 Å", "Te2": "1 Cu at 2.57 Å, 2 Sc at 2.91 Å and 3 Rb (2 at 3.64 and 1 at 3.93 Å)"}, "lowest_mixture_of_other_formulas": [{"formula": "Rb2Cu5Te5", "space_group": "Cmcm", "share_of_atoms": 0.4, "formation_energy_eV_per_atom": -0.434, "structure_is_by_analogy": true}, {"formula": "RbSc3Te5", "space_group": "C2/m", "share_of_atoms": 0.375, "formation_energy_eV_per_atom": -1.473, "structure_is_by_analogy": true}, {"formula": "RbScTe2", "space_group": "R-3m", "share_of_atoms": 0.167, "formation_energy_eV_per_atom": -1.474, "structure_is_by_analogy": true}, {"formula": "Rb2Te5", "space_group": "C2/m", "share_of_atoms": 0.058, "formation_energy_eV_per_atom": -0.642, "structure_is_from": "the Materials Project"}], "energy_above_that_mixture_meV_per_atom": 9}, "notes_on_the_results": {"notes": ["Through its 4 Te, Cu shares edges with 4 Sc, and corners with 2 Cu (Cu–Te–Cu 102°). Through its 6 Te, Sc shares edges with 4 Cu and 2 Sc, and corners with 2 Sc (Sc–Te–Sc 136°). That count leaves out Rb.", "No lower state came from starting with parallel or opposed spins."], "on_the_method": {"known_error": "On compounds with a large volume per atom in our tests, it missed measured formation enthalpies by 0.06 eV per atom and volumes by 1.7% on average. Its competing phases and elements may have used any of our builds. Put on one zero, their energies agreed within 0.13 meV per atom in nine of ten, but about one magnetic run in fifty ended in another state."}}, "run_times": {"relaxation_and_ground_state": ["The learned potential PET-MAD, first guess at the structure, which DFT may not use (12 atoms): 11 s on 4 vCPUs (AMD EPYC).", "r²SCAN+rVV10 single point, 3 runs (12 atoms): from 23 s (144 k-points, light settings) to 30 s (48 k-points, spin-polarised) on 4 vCPUs (Intel Xeon), summing to 78 s.", "r²SCAN+rVV10 single point, 9 runs: from 6 s (12 atoms, 120 k-points, spin-polarised, light settings) to 71 s (24 atoms, 72 k-points, spin-polarised, light settings) on 16 vCPUs, summing to 4.9 min.", "r²SCAN+rVV10 relaxation, 2 runs (12 atoms, 5 steps): 13 s (270 k-points) and 19 s (120 k-points) on 16 vCPUs.", "r²SCAN+rVV10 single point with band energies (12 atoms, 120 k-points, bands at 133 k-points): 20 s on 16 vCPUs (Intel Xeon).", "r²SCAN+rVV10 single point with density of states (12 atoms, 81 k-points, 648-point k-mesh for the density of states): 15 s on 16 vCPUs (Intel Xeon).", "r²SCAN+rVV10+SOC single point with density of states (12 atoms, 81 k-points, 648-point k-mesh for the density of states): 61 s on 16 vCPUs (Intel Xeon).", "Together these used 2.0 vCPU-hours."]}}